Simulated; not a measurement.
{"formula": "V2SeS3", "space_group": "C2/m", "property": "magnetocrystalline anisotropy and orbital moments", "method": {"name": "r²SCAN with spin–orbit coupling, in the projected form, by second variation, summed by tetrahedra, without the spins' canting", "program": "dft", "known_error": "On 20 ferromagnetic metals in our tests, given their measured structures and orders, it had the measured easy direction for 16 and the anisotropy constant within a factor of two for 10, but another order can reverse its sign. r²SCAN has no unique form for spins that can tilt. On 60 random magnets with small cells, in the DFT code but with smearing, older PAW data and coarser k-meshes, the spin–orbit part in its multicollinear form, which we trust less, differed from the projected form's by a median of 21%, and had the other sign for 6."}, "notes": ["The anisotropy field is 2K/M, the magnetic hardness is √(K/μ₀M²), and the bound on the energy product is for a coercivity as large as that field.", "The anisotropy is for 0 K, and includes the dipolar energy. We haven't tested the orbital moments against measurements.", "An element's sites are numbered as they come in the structure.", "The remaining notes are on the crystal's structure and ground state.", "Without a U, r²SCAN+rVV10 can turn an insulating sulfide or selenide with moments into a metal, as r²SCAN did GaV₄S₈ in our tests, though most such metals had no gap in HSE06 either.", "r²SCAN+rVV10 can give a metal moments that are too large, or that the real one lacks, and can choose the wrong order."], "caution": "The crystal's structure or ground state is in some doubt; see the notes after the results.", "values": {"anisotropy_constant_MJ_per_m3": 0.18, "anisotropy_energy_meV_per_magnetic_atom": 0.065, "easy_axis": "b", "hard_axis": "[0.94 0 1]", "direction_is_clear_of_the_k_point_error": true, "anisotropy_field_T": 2.2, "magnetic_hardness_parameter": 2.26, "bound_on_the_energy_product_kJ_per_m3": 9, "spin_magnetisation_T": 0.21, "orbital_moments_μB": {"spins along b": {"V1": -0.019, "V2": -0.018, "Se": 0.011, "S1": 0.002, "S2": 0.002, "S3": 0.004}, "spins along [−0.27 0 1]": {"V1": -0.017, "V2": -0.018, "Se": 0.009, "S1": 0.002, "S2": 0.002, "S3": 0.002}}}, "structure": {"cell": {"a": 15.304, "b": 3.262, "c": 11.476, "beta": 127.67}, "sites": [["V", "4i", 0.2517, 0, 0.3841], ["V", "4i", 0.2471, 0, 0.8819], ["Se", "4i", 0.377, 0, 0.8127], ["S", "4i", 0.1298, 0, 0.9435], ["S", "4i", 0.1302, 0, 0.445], ["S", "4i", 0.3621, 0, 0.3009]], "relaxed_in": "r²SCAN+rVV10", "starting_structure": "a calculated one from the Alexandria database"}, "ground_state": {"method": "r²SCAN+rVV10", "program": "dft", "energy_above_hull_meV_per_atom": 61, "magnetic_order": "ferromagnetic", "kind_of_order_is_decided_in_this_method": false}, "notes_on_the_results": {"notes": ["Spin–orbit coupling is added to the collinear state by second variation. In r²SCAN the spin moments within atomic spheres are V1 1.04, V2 1.08, Se −0.14, S1 −0.10, S2 −0.09, S3 −0.08 μB.", "The easiest direction is b. Spins along [−0.27 0 1] cost 0.065 meV per magnetic atom more, and along [0.94 0 1], the hardest, 0.264. The barrier between the first two is K = 0.183 MJ/m³, to within about 0.029 from the k-points and how they are summed.", "In meV per magnetic atom, the energy along [−0.27 0 1] less that along b is made of +0.051 from spin–orbit coupling in second variation with smearing, +0.013 from removing the smearing and +0.001 from the dipolar fields between the atoms (without a sample's shape). Half the change in each element's spin–orbit energy is V +0.004, Se +0.036, S +0.009. That splits what two elements cause together equally between them, and would add up to the first part if second order were exact.", "Orbital moments are means over a site's atoms, projected on orthogonalised (Löwdin) atomic orbitals, in second variation, and positive where parallel to the atom's spin.", "The dipolar part is summed over the spin density of the run without spin–orbit coupling. It leaves out each atom's field on itself, taking an atom to be all the points that lie nearest to it.", "In its projected form, r²SCAN sees the spin density only along the direction that is being tested, so a tilt of the spins away from that direction has no exchange field. Symmetry lets the spins cant when they lie along some of these directions. The projected form leaves out the energy of that canting, which can exceed the whole anisotropy, and reverse its sign.", "The finest k-mesh has 1,536 points. The directions' energies are summed on it by tetrahedra, which have no smearing but converge more slowly with the k-mesh. The density, the spin and orbital moments and the elements' shares have a Gaussian smearing of 0.1 eV. The PAW data and the cutoff, of 495 eV, are the defaults of the DFT code.", "The remaining notes are on the crystal's structure and ground state.", "The magnetic order is undecided, since the lowest states are too close to rank with confidence."]}, "run_times": {"this_property": ["r²SCAN single point (12 atoms, 192 k-points, spin-polarised): 35 s on 8 vCPUs (Intel Xeon).", "NumPy and SciPy, dipolar sum over the spin density: 6 s on 8 vCPUs (Intel Xeon).", "r²SCAN single point with force-theorem magnetic anisotropy, continued from the converged state (12 atoms, 192 k-points, 1,536-point k-mesh for the non-self-consistent bands, spin-polarised): 4.3 min on 8 vCPUs (Intel Xeon).", "Together these used 40 vCPU-minutes."]}}